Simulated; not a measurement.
{"formula": "GdInTe2", "space_group": "R-3m", "property": "magnetocrystalline anisotropy and orbital moments", "method": {"name": "r²SCAN with spin–orbit coupling, in the projected form, by second variation, and then self-consistently", "program": "dft", "known_error": "On insulators of Gd and Eu in our tests, the results that passed our checks missed the measured anisotropy by up to 0.4 meV for each such atom. r²SCAN has no unique form for spins that can tilt. On 60 random magnets with small cells, in the DFT code but with older PAW data and coarser k-meshes, the spin–orbit part in its multicollinear form, which we trust less, differed from the projected form's by a median of 21%, and had the other sign for 6."}, "notes": ["These values belong to the calculated collinear order, which may well not be the real one, and another order would have others.", "A half-filled f shell has next to no orbital moment, so its own anisotropy is small. In our tests on gadolinium and on compounds of it and of europium, the results that passed our checks missed the measured anisotropy by up to 0.4 meV for each such atom in insulators, in r²SCAN, and by up to 1.8 in metals, in PBEsol.", "The anisotropy is for 0 K, and includes the dipolar energy. We haven't tested the orbital moments against measurements.", "The remaining notes are on the crystal's structure and ground state.", "The ground state's two gaps alone don't show whether spin–orbit coupling has inverted the bands.", "r²SCAN+rVV10 can choose the wrong magnetic order, or give one to a crystal that really has none."], "caution": "The crystal's structure or ground state is in some doubt; see the notes after the results.", "structure": {"cell": {"a": 4.406, "c": 24.065}, "sites": [["Gd", "3a", 0, 0, 0], ["In", "3b", 0, 0, 0.5], ["Te", "6c", 0, 0, 0.2589]], "relaxed_in": "r²SCAN+rVV10", "starting_structure": "a calculated one from the Alexandria database"}, "values": {"anisotropy_constant_MJ_per_m3": 0.05, "anisotropy_energy_meV_per_magnetic_atom": 0.042, "easy_axis": "[0.29 0.58 1]", "hard_axis": "[0.50 1 −0.01]", "direction_is_clear_of_the_known_error": false, "orbital_moments_μB": {"spins along [0.29 0.58 1]": {"Gd": 0.027}, "spins along a": {"Gd": 0.026}}}, "ground_state": {"method": "r²SCAN+rVV10", "program": "dft", "energy_above_hull_meV_per_atom": 20, "magnetic_order": "antiferromagnetic"}, "notes_on_the_results": {"notes": ["In the calculated order, spins are opposed in 2/3 of the Gd–Gd pairs at 4.41 Å. The real crystal's pattern can be another.", "Spin–orbit coupling is added to the collinear state by second variation, and then self-consistently. In r²SCAN the spin moments within atomic spheres are Gd ±7.04 μB. Without spin–orbit coupling, and on a rough k-mesh, the gap is about 0.2 eV. With the coupling, the narrowest in the self-consistent runs is 0.19 eV.", "The easiest direction comes out as [0.29 0.58 1]. Spins along a cost 0.042 meV per magnetic atom more, and along [0.50 1 −0.01], the hardest, 0.337. The barrier between the first two is K = 0.050 MJ/m³, to within about 0.015 from the k-points and their smearing. K is less than semilocal functionals can miss by for half-filled f shells, so which direction is easier isn't settled. The order has less symmetry than the crystal, and this is for the domain whose spins are reversed by the shortest step along [110] and kept by that along a.", "In meV per magnetic atom, the energy along a less that along [0.29 0.58 1] is made of +0.083 from spin–orbit coupling in second variation, −0.005 from making it self-consistent and −0.036 from the dipolar fields between the atoms (without a sample's shape). Half the change in each element's spin–orbit energy is Gd +0.140, In +0.003, Te −0.054. That splits what two elements cause together equally between them, and would add up to the first part if second order were exact.", "Orbital moments are means over a site's atoms, projected on orthogonalised (Löwdin) atomic orbitals, in second variation, and positive where parallel to the atom's spin.", "The dipolar part is summed over the spin density of the run without spin–orbit coupling. It leaves out each atom's field on itself, taking an atom to be all the points that lie nearest to it.", "In its projected form, r²SCAN sees the spin density only along the direction that is being tested, so a tilt of the spins away from that direction has no exchange field.", "The finest k-mesh has 1,944 points, with a smearing of 0.05 eV. The directions are compared by their free energies at that smearing. The PAW data and the cutoff, of 429 eV, are the defaults of the DFT code.", "The remaining notes are on the crystal's structure and ground state.", "In r²SCAN+rVV10, a gap as narrow as this crystal's is often half the real one, or less."]}, "run_times": {"this_property": ["r²SCAN single point (8 atoms, 72 k-points, spin-polarised): 12 s on 16 vCPUs (Intel Xeon).", "NumPy and SciPy, dipolar sum over the spin density: 2 s on 16 vCPUs (Intel Xeon).", "r²SCAN single point with force-theorem magnetic anisotropy, continued from the converged state, 2 runs (8 atoms, 72 k-points, spin-polarised): 76 s (576-point k-mesh for the non-self-consistent bands) and 2.6 min (1,944-point k-mesh for the non-self-consistent bands) on 16 vCPUs (Intel Xeon).", "r²SCAN+SOC single point, 4 runs (8 atoms, 576 k-points, non-collinear): 51 to 65 s each on 16 vCPUs (Intel Xeon), summing to 3.9 min.", "Together these used 2.1 vCPU-hours."]}}